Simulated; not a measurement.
{"fragment": "CH2CHCH2", "formula": "C3H5", "face": "θ-CuAl₂(101)", "about": "Part of a network of reactions for the thermal atomic layer deposition of CuAl2 on itself. The slab was cut from the crystal at rev-vdW-DF2's lattice (a = 6.044, c = 4.870 Å), and is 6.3 Å thick, with its lowest 42% of atoms held and Al and Cu outermost. In rev-vdW-DF2 its surface energy is 20% above that of the lowest face that was tried, (001), at chemical potentials midway between those of the film's equilibria with its two neighbouring solids. In rev-vdW-DF2's tests of this slab with Cl, CO and an adatom, a finer k-mesh than the energies' moved an energy of adsorption by up to 0.03 eV (2.5%), a wider cell (where the site was the same) by 0.01 eV (1.1%), and more held layers by 0.11 eV (10.4%), where the percentages are of those energies' mean size. By rev-vdW-DF2's static energies this ending would take up more Al even at the film's Al-poor limit, so a lone fragment here binds to a face that would probably be partly covered. The film is taken to be this form of the crystal, though it may grow in another, or be amorphous.", "method": "Plane-wave PAW DFT. rev-vdW-DF2 made the structures and vibrations, from starts that learned potentials proposed, and r²SCAN+rVV10, optB88-vdW and RPBE are single points on those structures. optB88-vdW is close kin to rev-vdW-DF2, so their agreement shows little, and RPBE has no dispersion, so it binds large fragments too weakly. A star marks what is adsorbed. Each fragment is alone in its cell on a clean face, where a film that grows is crowded and rough. Energies are electronic, with no zero-point energy unless they say so. The slab is Al48Cu24, with its lowest 30 atoms held, in a cell of 1.41 nm² by 22.5 Å, with a dipole correction. Its k-mesh is 2×2 shifted for structures and 3×3 shifted for energies, which are extrapolated from a Gaussian smearing of 0.2 eV. Each energy had a search for lower electronic states. rev-vdW-DF2's also tested for a magnet, and the other methods have spin only where it found one. Free molecules and solids were relaxed in rev-vdW-DF2 too, in cells and meshes of their own, and each method has one cutoff for them and the slab. Atoms count as bonded within 1.22 times the sum of their covalent radii plus 0.1 Å, and hollows of different stacking aren't told apart. Wavenumbers are with the slab held still, so by the reduced mass the stretch of a bond to one of its atoms is too low, by up to about half where that atom is much the lighter.", "search": "The learned potential PET-MAD relaxed 112 starts, which were made by docking it at random sites. It then tried 64 changes to the lowest. Another learned potential relaxed 144 more starts. DFT relaxed 5 of the proposed structures.", "known_errors": ["Against 9 binding energies of H, O and small molecules on Ru, Rh and Ir, derived from measurements, the mean absolute error was 0.33 eV (29% of the mean size) in rev-vdW-DF2, 0.49 (43%) in r²SCAN+rVV10, 0.33 (29%) in optB88-vdW and 0.29 (25%) in RPBE. In rev-vdW-DF2, all of them were too strong. RPBE's error is mostly that of NH₃ and two alkanes, which it binds too weakly or not at all. In rev-vdW-DF2, 7 differences between them of over 0.2 eV (0.61 on average) were 25% off, and 100% had the right sign. So rev-vdW-DF2 missed our pass mark (0.2 eV and 25%, with differences under 50% off and 85% right in sign). Trends between faces are barely tested. No measured case had a halogen, a precursor or a large ligand, or was on Mo or a compound.", "A random 75 early fragments were searched again, about three times as hard and from another seed. In rev-vdW-DF2 that found a state over 0.1 eV lower (3% of a mean formation energy) in 6 of them, by at most 0.8 eV. The larger ones among them had had about 50 to 65 starts on PET-MAD, where later ones have 112."], "formation_energy_eV": {"reaction": "3 CH4(g) → CH2CHCH2* + 3.5 H2(g)", "rev-vdW-DF2": 2.65, "r²SCAN+rVV10": 2.86, "optB88-vdW": 2.6, "RPBE": 3.56, "range": "0.96 eV, 33% of their mean size (0.26 eV without RPBE)", "signs": "agree"}, "in_rev-vdW-DF2": {"bonded": "C to 1 Cu; C to 1 Al", "bonds_to_the_slab_Å": {"C1–Cu(s)": [2.22], "C6–Al(s)": [2.02]}, "own_bonds_Å": {"C1–H2": 1.09, "C1–H3": 1.09, "C1–C4": 1.38, "C4–H5": 1.1, "C4–C6": 1.48, "C6–H7": 1.1, "C6–H8": 1.1}, "bader_charge_e": -0.67, "bader_charges_e": {"C1": -0.14, "H2": 0.03, "H3": 0.04, "C4": -0.07, "H5": 0.03, "C6": -0.6, "H7": 0.02, "H8": 0.03}, "work_function_eV": {"clean": 4.6, "with_it": 4.33}, "d_band_centre_of_the_bonded_atoms_when_clean_eV": -3.3, "largest_move_of_a_slab_atom_Å": 0.8, "poses_and_their_eV_above_it_on_the_structures_mesh": [["C to 1 Cu; C to 1 Al", 0.0], ["C to 1 Al; C to 1 Cu", 0.05], ["C to 1 Al; C to 1 Cu", 0.08], ["C to 1 Al (×2)", 0.11]], "structure_Å": "C1 0.00 0.00 1.85; H2 -1.08 0.15 1.75; H3 0.33 -0.99 2.17; C4 0.84 1.08 1.97; H5 1.89 0.89 2.22; C6 0.41 2.49 1.86; H7 1.20 3.20 2.15; H8 -0.50 2.69 2.44; Cu(s) 0.87 0.03 -0.20; Al(s) -0.12 2.87 -0.05"}, "notes_on_the_results": {"doubts": ["It moves an atom of the slab by 0.8 Å, so it doesn't simply lie on the face as that was cut."]}, "run_times": ["a search for a fragment's poses with the learned potential PET-MAD (80 atoms): 620 s on 16 vCPUs (Intel Xeon).", "relaxations with a learned potential, and not DFT (80 atoms): 23 s on one shared H100.", "rev-vdW-DF2 relaxation of a slab, 6 runs (72 to 80 atoms): 53 to 349 s each on 16 vCPUs (AMD EPYC, Intel Xeon).", "rev-vdW-DF2 single point on a slab, with a search for lower electronic states, 3 runs (72 to 80 atoms): 18 to 276 s each on 16 vCPUs (AMD EPYC, Intel Xeon).", "r²SCAN+rVV10 single point on a slab, with a search for lower electronic states, 2 runs (72 to 80 atoms): 124 to 152 s each on 16 vCPUs (AMD EPYC, Intel Xeon).", "optB88-vdW single point on a slab, with a search for lower electronic states, 2 runs (72 to 80 atoms): 28 to 44 s each on 16 vCPUs (AMD EPYC).", "RPBE single point on a slab, with a search for lower electronic states, 2 runs (72 to 80 atoms): 21 to 28 s each on 16 vCPUs (AMD EPYC).", "rev-vdW-DF2 force constants of an adsorbate by finite differences in the DFT code, 2 runs (80 atoms): 527 to 838 s each on 16 vCPUs (AMD EPYC, Intel Xeon)."]}